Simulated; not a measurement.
{"formula": "Hg2SeS", "space_group": "I-42d", "property": "optical response and colour of a metal", "method": {"name": "r²SCAN+rVV10", "program": "dft", "known_error": "In our tests on 21 metals, its reflectance near 633 nm missed the measured one by 4 percentage points in the median, but by 19 to 28 in copper, TiN and AuAl₂, and in an earlier test by 38 in VN."}, "notes": ["The spectrum is that of independent particles, without local fields or spin–orbit coupling. The free electrons' damping isn't calculated, but taken as 0.1 eV. The transitions between bands are smeared by 0.1 eV, and their lifetimes, which would smooth peaks and dips, are left out.", "A reflectance is a flat surface's at normal incidence, and the colour is that of its mirror reflection in daylight. They and ε are means over polarisations. The film is free-standing and has that mean ε, and the sunlight is AM1.5G. The sphere is far smaller than the wavelength, and a value for a range is a mean over photon energy."], "caution": "Some of these results are doubtful; see the notes after them.", "values": {"unscreened_plasma_energy_of_free_electrons_eV": null, "polarisation_of_plasmon_and_onset": "none, as they are those of the mean ε", "lowest_plasmon_eV": null, "interband_onset_eV": null, "reflectance_percent": {"450 nm": 32, "550 nm": 30, "633 nm": 29, "650 nm": 28}, "permittivity_at_633_nm": {"ε1": 9.1, "ε2": 4.5}, "interband_ε2": {"0.5 eV": 4.5, "0.75 eV": 4.1, "1 eV": 3.9, "1.25 eV": 3.8, "1.5 eV": 3.9, "2 eV": 4.6, "3 eV": 7.0, "5 eV": 5.1}, "colour_CIELAB": {"L*": 62, "a*": -2, "b*": -3, "C*": 3}, "sunlight_absorbed_by_an_opaque_piece_percent": 71, "daylight_through_a_10_nm_film_percent": 52, "width_of_hyperbolic_range_eV": 0.0, "absorption_of_a_small_sphere_in_water_um2_per_um3": {"400 to 700 nm": 11, "700 to 1350 nm": 3.3}, "mean_interband_ε2_from_800_to_2500_nm": 4.0}, "structure": {"cell": {"a": 6.021, "c": 12.019}, "sites": [["Hg", "8d", 0.2647, 0.25, 0.125], ["Se", "4a", 0, 0, 0], ["S", "4b", 0, 0, 0.5]], "relaxed_in": "r²SCAN+rVV10", "starting_structure": "a calculated one from the Alexandria database"}, "ground_state": {"method": "r²SCAN+rVV10", "program": "dft", "energy_above_hull_meV_per_atom": 35, "magnetic_order": "none"}, "notes_on_the_results": {"notes": ["In this method it is a semimetal, whose few free carriers depend on how the Fermi level is smeared. Their plasma energy comes out about 0.2 eV, which is too rough to count as a value, and the plasmon gets none either.", "Up to 8 eV, the mean ε₂ of the transitions between bands has local peaks of 8.4 at 2.6 eV, 8.9 at 5.6 eV and 8.8 at 7.1 eV. It is already over 1 at 0.3 eV, the lowest energy that is looked at, so no onset is given.", "The absorption of a small sphere of it in water has no strong, clear peak between 0.5 and 5 eV, but rises to 28 μm² per μm³ by 5 eV. The sphere's plasmon needs ε₁ near −3.5 and a small ε₂.", "The remaining notes are on the crystal's structure and ground state.", "The ground state's bands, in r²SCAN+rVV10, touch or overlap only slightly, and that functional can close a real gap."]}, "run_times": {"this_property": ["r²SCAN+rVV10 single point with independent-particle optics (8 atoms, 245 k-points, 60 empty bands): 30 min on 4 vCPUs (AMD EPYC)."]}}